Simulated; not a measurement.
{"formula": "C12H8N2O4Pd", "space_group": "P2_1/c", "property": "electric field gradients and quadrupole couplings", "method": {"name": "r²SCAN+rVV10", "program": "dft", "known_error": "In our tests on 74 crystals, 83 quadrupole couplings of various elements lay typically 10% from the measured ones, and within 25% four times in five, though small ones can be far off."}, "notes": ["The gradients are for atoms at rest. Vzz is the tensor's principal value of largest size. A coupling is the size of eQVzz/h, for the isotope's tabulated quadrupole moment Q (Stone, IAEA, INDC(NDS)-0833, 2021). A site's number counts its element's sites in the structure's order.", "Our tests had no ²H, and no ¹⁴N in a molecule. Where water or a CH₃, NH₃ or NH₄ group turns, a measured coupling is an average, and can be far smaller.", "The remaining notes are on the crystal's structure and ground state.", "In a crystal of molecules, the gap in r²SCAN+rVV10 was typically 35 to 45% narrower than by G₀W₀ in our tests."], "caution": "Some of these results are doubtful; see the notes after them.", "structure": {"cell": {"a": 3.576, "b": 12.708, "c": 11.463, "beta": 90.31}, "sites": [["N", "4e", 0.1923, 0.0399, 0.1574], ["H", "4e", 0.2742, 0.2302, 0.7972], ["H", "4e", 0.3256, 0.6083, 0.7166], ["H", "4e", 0.4067, 0.0437, 0.5966], ["H", "4e", 0.4259, 0.6514, 0.0541], ["Pd", "2a", 0, 0, 0], ["C", "4e", 0.0093, 0.2088, 0.0818], ["C", "4e", 0.1761, 0.1442, 0.1783], ["C", "4e", 0.3024, 0.1861, 0.2824], ["C", "4e", 0.3309, 0.5254, 0.7379], ["C", "4e", 0.4597, 0.1195, 0.3656], ["C", "4e", 0.4725, 0.0122, 0.3428], ["O", "4e", 0.0262, 0.6957, 0.9081], ["O", "4e", 0.096, 0.6557, 0.5099]], "relaxed_in": "r²SCAN+rVV10", "starting_structure": "a measured one from the Crystallography Open Database"}, "values": {"sites": {"N": {"Vzz_1e21_V_per_m2": -4.29, "asymmetry": 0.09, "Vzz_axis": "at 59° to its shortest bond (to C)", "isotope": "14N", "quadrupole_coupling_size_MHz": 2.12, "highest_NQR_line_MHz": 1.64}, "H1": {"Vzz_1e21_V_per_m2": 2.89, "asymmetry": 0.03, "isotope": "2H", "quadrupole_coupling_size_MHz": 0.2, "highest_NQR_line_MHz": 0.151}, "H2": {"Vzz_1e21_V_per_m2": 2.83, "asymmetry": 0.07, "isotope": "2H", "quadrupole_coupling_size_MHz": 0.196, "highest_NQR_line_MHz": 0.15}, "H3": {"Vzz_1e21_V_per_m2": 2.82, "asymmetry": 0.05, "isotope": "2H", "quadrupole_coupling_size_MHz": 0.195, "highest_NQR_line_MHz": 0.149}, "H4": {"Vzz_1e21_V_per_m2": 2.66, "asymmetry": 0.05, "isotope": "2H", "quadrupole_coupling_size_MHz": 0.184, "highest_NQR_line_MHz": 0.14}, "Pd": {"Vzz_1e21_V_per_m2": null}, "C1": {"Vzz_1e21_V_per_m2": 3.19, "asymmetry": 0.57}, "C2": {"Vzz_1e21_V_per_m2": -2.42, "asymmetry": 0.72}, "C3": {"Vzz_1e21_V_per_m2": 3.37, "asymmetry": 0.11}, "C4": {"Vzz_1e21_V_per_m2": -2.98, "asymmetry": 0.97}, "C5": {"Vzz_1e21_V_per_m2": 4.29, "asymmetry": 0.18}, "C6": {"Vzz_1e21_V_per_m2": 3.42, "asymmetry": 0.17}, "O1": {"Vzz_1e21_V_per_m2": -13.6, "asymmetry": 0.18, "isotope": "17O", "quadrupole_coupling_size_MHz": 8.42, "highest_NQR_line_MHz": 2.51}, "O2": {"Vzz_1e21_V_per_m2": 11.1, "asymmetry": 0.25, "isotope": "17O", "quadrupole_coupling_size_MHz": 6.86, "highest_NQR_line_MHz": 2.03}}}, "ground_state": {"method": "r²SCAN+rVV10", "program": "dft", "energy_above_hull_meV_per_atom": 230, "magnetic_order": "none"}, "notes_on_the_results": {"notes": ["In 10²¹ V/m², Vzz comes out as +9.69 (asymmetry 0.92) at Pd. That isn't given as a value, since it's what is left of large parts that cancel, on which our codes have disagreed.", "Among the atoms of N, Vzz lies along 2 different directions.", "By Löwdin's projections, N's p orbital along the axis of Vzz holds 1.46 electrons, and the two across it 1.22 each on average. These counts move charge from anions to cations, so they compare only between sites with like neighbours, and to about 0.03 electron. In our tests such counts followed large changes of a gradient, but not always those of about 10%.", "Where the asymmetry is near 1, Vzz's sign and axis say little."]}, "run_times": {"this_property": ["r²SCAN+rVV10 single point with electric field gradients (54 atoms, 90 k-points): 14 s on 16 vCPUs (AMD EPYC).", "r²SCAN+rVV10 single point (54 atoms, 90 k-points): 74 s on 16 vCPUs (Intel Xeon).", "Together these used 23 vCPU-minutes."]}}